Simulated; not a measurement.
{"formula": "Tl2CeNpO6", "space_group": "Fm-3m", "property": "refractive index and optical absorption", "method": {"name": "r²SCAN by independent particles, moved to HSE06's gap, without excitons, local fields, phonons or spin–orbit coupling", "program": "dft", "known_error": "We have no test on magnets, and in our tests on 54 other crystals with direct gaps over 1.2 eV, it missed the refractive index measured below the gap by 3% on average."}, "notes": ["Spin–orbit coupling, which is left out, splits a partly filled f shell, and may change the gap and this spectrum markedly.", "The onsets share the error of HSE06's gap. We have no test on such magnets, and in our tests on four magnetic dioxides of actinides HSE06 missed the measured gap by 0.3 eV on average.", "The remaining notes are on the crystal's structure and ground state.", "A partly filled 5f shell has several states in r²SCAN, and a calculation can end in one that is up to 0.1 eV per atom above the lowest, with another gap and another ranking of the magnetic orders.", "The ground state's moments on neptunium are the spins alone, without the orbital moments that spin–orbit coupling brings. The real moments on neptunium, and their order, may be quite different, or they may vanish.", "r²SCAN puts the filled 5f levels of neptunium too high and the empty ones too low, so the real gap may be much wider than r²SCAN's, as it was by 1.5 to 2 eV in our tests of three dioxides.", "With spin–orbit coupling a gap in r²SCAN is usually too narrow, so it needn't be nearer the real one than the gap without.", "r²SCAN can choose the wrong magnetic order, or give one to a crystal that really has none."], "caution": "Some of these results are doubtful; see the notes after them.", "structure": {"cell": {"a": 8.665}, "sites": [["Tl", "8c", 0.25, 0.25, 0.25], ["Ce", "4a", 0, 0, 0], ["Np", "4b", 0.5, 0.5, 0.5], ["O", "24e", 0.2608, 0, 0]], "relaxed_in": "r²SCAN", "starting_structure": "a calculated one from the Alexandria database"}, "values": {"refractive_index_at_long_wavelengths": 2.44, "electronic_permittivity": 5.97, "refractive_index_at_589_nm": 2.6, "abbe_number": null, "onset_of_direct_absorption_at_1_per_μm_eV": 2.59, "onset_above_band_gap_eV": 0.06, "onset_of_direct_absorption_at_10_per_μm_eV": 3.47, "direct_absorption_at_589_nm_per_μm": 0, "efficiency_of_an_ideal_solar_cell_0.5_μm_thick_by_direct_absorption_percent": 8.3}, "ground_state": {"method": "r²SCAN", "program": "dft", "energy_above_hull_meV_per_atom": 56, "magnetic_order": "antiferromagnetic"}, "notes_on_the_results": {"notes": ["Every transition is moved up by 1.04 eV, which makes the least direct gap 2.53 eV, as in HSE06. That is also its band gap.", "The transition across r²SCAN's least direct gap is forbidden or nearly so: its Kane energy 2|p|²/m is under 0.01 eV. The first transition at that point whose mean Kane energy is 1 eV or more lies 1.97 eV higher.", "Up to 10 eV, the mean ε₂, smoothed by 0.1 eV, has 6 peaks, of which the lowest in energy and the most prominent are 5.3 at 3.6 eV, 6.6 at 5.5 eV, 8.8 at 6.7 eV and 6.6 at 8.4 eV.", "The index rises by 0.1765 from 656 to 486 nm, for an Abbe number of 9.1, which doesn't count, since the crystal absorbs at or near those wavelengths.", "Sunlight (AM1.5G) offers 5.8 mA/cm² above the band gap of 2.53 eV, of which a film 500 nm thick on a mirror, with no reflection at its front, absorbs 4.1. With only the radiative loss of a perfect absorber with that gap, a film's efficiency would be 8.3%.", "In a magnet one shift for all transitions is crude, and those within an ion's own shell, which colour many such crystals, are missing. With Tl and Np, spin–orbit coupling could lower the edge by anything from almost nothing to about 1.2 eV, and no value from this spectrum is corrected for that. If p, d or f levels of Tl and Np form a band edge, spin–orbit coupling mixes them, which can brighten a weak or forbidden transition, though not one that parity forbids. r²SCAN misplaces the f levels of Ce and Np, so the transitions from or to them are unreliable."]}, "run_times": {"this_property": ["HSE06 single point with band energies, 2 runs (20 atoms, 25 k-points, bands at 4 k-points, spin-polarised): 3.3 to 3.5 min each on 16 vCPUs (Intel Xeon).", "PBEsol+U single point, 2 runs (20 atoms, 16 k-points, spin-polarised): 25 to 34 s each on 4 vCPUs (Intel Xeon).", "PBEsol+U search for the lowest filling of the orbitals (20 atoms, 16 k-points, spin-polarised, light settings): 63 s on 4 vCPUs (Intel Xeon).", "r²SCAN single point with independent-particle optics, 2 runs (20 atoms, 108 k-points, spin-polarised): 34 s (1 k-point for the optics, 75 empty bands) and 5.6 min (115 empty bands, k·p interpolation between the k-points) on 16 vCPUs (Intel Xeon).", "Together these used 3.6 vCPU-hours."]}}